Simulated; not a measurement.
{"molecule": "MoF5(OH)", "what": "The cross section and rate for the ionisation of pentafluoro(hydroxo)molybdenum by electrons, with its polarisability, in the gas", "formula": "HF5MoO", "ligands": {"OH": "hydroxo"}, "about": "Each species is calculated as one molecule in vacuum, in its lowest form found. Molecules are chosen to fill series, and some have never been made.", "series": ["The ions of MoF5X, in the gas", "The ions of MoFₙ(OH), in the gas"], "method": {"structure": "The lowest form found of the neutral, a singlet, from starts that the learned potential OrbMol-v2 proposed. It was relaxed in ωB97X-D3(BJ), in PySCF.", "cross_section": "The binary-encounter-Bethe (BEB) model of Kim and Rudd (Phys. Rev. A 50, 3954), a formula with no fitted constant, on the binding and kinetic energies of Hartree–Fock orbitals from PySCF 2.15.1. Those are in def2-TZVP. The level with the largest share (100%) of the orbital that ωB97X-D3(BJ)'s ion lacks is moved to ωB97M-V's vertical ionisation energy, as is any that lies above that, and the others keep Hartree–Fock's energies, which are often too deep. The rates depend strongly on those levels, so they're rougher than the peak. It's the total over all the ions that a collision gives, but leaves out excitation followed by autoionisation. Orbitals of like energies are listed together. Atoms beyond Ne have that basis uncontracted, and SBKJC core potentials, after Huo and Kim (Chem. Phys. Lett. 319, 576). Ionisation from those cores is left out.", "on_G₀W₀'s_levels": "The same sum, on ωB97X-D3(BJ)'s orbitals in that basis, with their binding energies from PySCF's G₀W₀ (density-fitted, by analytic continuation), and with no level moved. Each estimates a band of the photoelectron spectrum, without spin–orbit coupling, though beyond about 20 eV a real band often breaks up into satellites. Levels that DFT puts deeper than 40 eV only keep DFT's energies, and are marked so. A level's make-up is Löwdin's, in the free atoms' orbitals.", "dipole_and_polarisability": "ωB97M-V without its VV10 term, in PySCF, with all electrons in x2c-TZVPPall and diffuse functions. The polarisability is the electronic part alone, from the dipole in small static fields."}, "checks_against_measurements": ["On 1 measured peak cross section of a transition metal's compound, BEB on Hartree–Fock's levels is off by 0.30 Å² (2.0%), but that is too few to judge. BEB on G₀W₀'s levels is off by 9.7%.", "The rates, and the cross sections away from the peak, aren't checked.", "On 23 measured first photoelectron bands of transition metals' compounds (mostly closed shells), G₀W₀ is off by a mean of 0.25 eV (2.6%) and at most 0.7 eV, which passes the limit of 5% that was set beforehand. Their deeper levels aren't checked.", "On 16 measured polarisabilities (of hydrides, halides, three metallocenes and OsO4), ωB97M-V is off by a mean of 0.31 Å³ (3.6%), which passes the limit of 6% that was set beforehand, as do its trends. It had no case like this one, so this counts as unchecked."], "vertical_ionisation_energy_eV": {"ωB97M-V": 13.74, "PBE0-D3(BJ)": 13.52, "r²SCAN-D4": 13.11, "B2GP-PLYP-D3(BJ)": 13.71, "CCSD(T)": 13.77}, "Hartree–Fock_orbitals_[binding_eV,kinetic_eV,electrons]": [[16.3, 68.7, 2, "moved to the ionisation energy"], [16.4, 74.1, 2], [17.8, 88.3, 6], [18.3, 87.0, 6], [18.9, 82.3, 6], [19.5, 79.8, 2], [20.8, 71.1, 4], [21.1, 69.7, 4], [22.3, 78.3, 2], [23.1, 62.1, 2], [38.4, 77.0, 2], [43.2, 108.1, 6], [44.3, 104.1, 4], [59.8, 51.6, 6], [91.5, 33.8, 2], [562.5, 794.4, 2], [716.7, 1013.4, 10]], "BEB_cross_section_Å²": {"15 eV": 0.0479, "20 eV": 0.585, "30 eV": 3.33, "50 eV": 6.68, "70 eV": 8.26, "100 eV": 9.16, "200 eV": 8.74, "500 eV": 5.93, "1000 eV": 3.82}, "its_peak": {"eV": 124, "Å²": 9.31}, "BEB_rate_coefficient_for_Maxwellian_electrons_m³_per_s": {"kT = 2 eV": {"value": 1.2e-17, "with_the_methods'_highest_and_lowest_ionisation_energies": [1.2e-17, 1.5e-17]}, "kT = 3 eV": {"value": 2.3e-16, "with_the_methods'_highest_and_lowest_ionisation_energies": [2.3e-16, 2.6e-16]}, "kT = 5 eV": {"value": 3.3e-15, "with_the_methods'_highest_and_lowest_ionisation_energies": [3.3e-15, 3.4e-15]}, "kT = 10 eV": {"value": 3.1e-14, "with_the_methods'_highest_and_lowest_ionisation_energies": [3.1e-14, 3.2e-14]}}, "on_G₀W₀'s_levels": {"G₀W₀_levels_[binding_eV,kinetic_eV,electrons,make-up]": [[14.0, 78.1, 4, "57% O 2p, 40% F 2p"], [14.9, 89.3, 6, "93% F 2p"], [15.5, 89.0, 6, "99% F 2p"], [16.0, 83.5, 6, "92% F 2p"], [16.6, 82.4, 2, "83% F 2p"], [17.7, 77.0, 2, "74% F 2p"], [18.0, 66.0, 6, "62% F 2p, 30% Mo 4d"], [18.9, 79.6, 2, "70% F 2p, 21% Mo 4d"], [20.2, 61.5, 2, "51% O 2p"], [32.7, 77.9, 2, "74% O 2s"], [36.5, 109.6, 6, "93% F 2s"], [37.3, 105.0, 4, "84% F 2s"], [52.2, 50.8, 6, "95% Mo 4p", "DFT's"], [79.3, 33.6, 2, "97% Mo 4s", "DFT's"], [525.5, 793.8, 2, "100% O 1s", "DFT's"], [674.7, 1012.9, 10, "100% F 1s", "DFT's"]], "BEB_cross_section_Å²": {"15 eV": 0.0714, "20 eV": 1.7, "30 eV": 5.31, "50 eV": 9.21, "70 eV": 10.9, "100 eV": 11.8, "200 eV": 10.9, "500 eV": 7.21, "1000 eV": 4.6}, "its_peak": {"eV": 114, "Å²": 11.8}, "BEB_rate_coefficient_for_Maxwellian_electrons_m³_per_s": {"kT = 2 eV": 3.2e-17, "kT = 3 eV": 5.5e-16, "kT = 5 eV": 6.3e-15, "kT = 10 eV": 5e-14}, "agreement": "Its first level, at 13.99 eV, is 2% above ωB97M-V's vertical ionisation energy. Its peak is 27% above that on Hartree–Fock's levels, and its rate at kT = 3 eV is 136% above theirs."}, "in_ωB97M-V": {"dipole_moment_D": 3.13, "mean_polarisability_Å³": 7.93}, "atoms_in_ωB97X-D3(BJ)_Å": "Mo 0.000 0.000 0.000; F -0.755 -0.003 -1.667; F 1.038 -1.476 -0.389; F 1.376 0.955 -0.733; F -1.043 1.439 0.399; F 0.823 0.237 1.616; O -1.195 -1.205 0.656; H -1.238 -2.164 0.722", "run_times": ["ωB97X-D3(BJ) relaxations of a neutral species, with its vibrations, and its single points in four functionals and with spin–orbit coupling, and its ions at that structure, its Hartree–Fock orbitals and its dipole in small fields, in PySCF (8 atoms): 810 s on 8 vCPUs (AMD EPYC).", "ωB97X-D3(BJ) single points of a neutral and its cation, with the neutral's Hartree–Fock orbitals and G0W0 levels, in PySCF (8 atoms): 129 s on 4 vCPUs (Intel Xeon)."]}